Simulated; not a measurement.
{"material": "amorphous P₀.₆Zr₀.₄O₂.₃ on 4H-SiC", "family": "amorphous insulators on GaN and silicon carbide", "design": {"channel": "4H-SiC", "host": "P", "guest": "Zr", "share": 0.4, "nitrogen": 0}, "what": "one periodic stack of amorphous P₀.₆Zr₀.₄O₂.₃ and 4H-SiC(0001), with two interfaces", "formula": "Zr12C120H24O81P18Si120", "method": "Quenched from the melt with the learned potential PET-MAD, and partly relaxed in r²SCAN with the channel's inner planes held. The barriers use this stack's line-up, HSE06 edges for the channel, and dielectric-dependent PBE0 edges for the vibrating glass. The channel is two mirrored halves, whose backs are capped with hydrogen and face each other across a gap.", "check_against_measurements": {"summary": "Barriers for holes were compared with 18 photoemission values from three groups, mostly of simple oxides on GaN. A change of insulator within one group's values was 0.63 eV off, against 1.03 eV for predicting no change, but among the metal oxides alone it was hardly better than predicting no change. Barriers for electrons failed the same check (1.6 eV off, no better than no change), and oxynitrides, the interface's own dipole and the other properties are unchecked.", "properties": {"barrier for holes": {"bar": "missed, with an error in a change of 0.63 eV, where 0.5 was allowed and predicting no change gives 1.03", "least_change_taken_as_resolved": "0.65 eV"}}, "failed": {"barrier for electrons": "an error in a change of 1.63 eV, against a bar of 0.50 and 1.60 for predicting no change"}}, "known_limit": "Against 12 measured cases on GaN and SiC, ten of this method's conduction edges were within about 0.8 eV, as often high as low. MgO's was about 3 eV too low, and that of an oxide of Al and Ti 1.5 eV too high. So a change in the barrier for electrons between insulators was no better than predicting none.", "caveats": ["By our own rule, a cell is partly crystallised if its cations' strongest Bragg peak is over half a perfect crystal's. Glassy ones have 0.15 to 0.4 of it, and some lie between.", "The hybrid's gaps of these glasses can miss those of real films by about 2 eV either way. Silica's is 9.9 eV against a measured 8.9 (Afanas'ev and Stesmans, 2000), and MgO's barriers on GaN are 2.3 eV for holes and 0.1 for electrons, against a measured 1.2 and 2.8 (Supardan and colleagues, 2019)."], "quench_ps": 13.8, "partly_crystallised": false, "strongest_bragg_peak_of_the_cations": 0.255, "barriers_ev": {"electrons": 1.416, "holes": 3.026}, "r2scan_gap_at_one_k_point_ev": 2.909, "largest_force_left_ev_angstrom": 0.071, "structure_from_learned_potential": {"lattice_angstrom": [[9.228, 5.328, 0.0], [-9.228, 5.328, 0.0], [0.0, 0.0, 46.83]], "sites_fractional": [["Si", 0.9998, 0.5116, 0.5833], ["Si", 0.1711, 0.8392, 0.5839], ["Si", 0.9998, 0.0008, 0.5843], ["Si", 0.1647, 0.3307, 0.5854], ["Si", 0.3229, 0.6576, 0.5865], ["Si", 0.3356, 0.1652, 0.5839], ["Si", 0.5041, 0.5004, 0.5866], ["Si", 0.6585, 0.8304, 0.5864], ["Si", 0.495, 0.9986, 0.5841], ["Si", 0.6823, 0.3358, 0.5866], ["Si", 0.8303, 0.6703, 0.5846], ["Si", 0.8383, 0.1646, 0.5852], ["C", 0.1674, 0.6711, 0.5708], ["C", 0.3343, 0.0019, 0.5693], ["C", 0.168, 0.1671, 0.5713], ["C", 0.3336, 0.4961, 0.5729], ["C", 0.4927, 0.8295, 0.5728], ["C", 0.5073, 0.3333, 0.5737], ["C", 0.6634, 0.6684, 0.5714], ["C", 0.8302, 0.996, 0.5717], ["C", 0.6694, 0.164, 0.5731], ["C", 0.8316, 0.5034, 0.5703], ["C", 0.0014, 0.8351, 0.5721], ["C", 0.0004, 0.3384, 0.5724], ["Si", 0.1671, 0.6677, 0.531], ["Si", 0.3333, 0.0001, 0.5303], ["Si", 0.1671, 0.1669, 0.5312], ["Si", 0.3335, 0.4992, 0.5321], ["Si", 0.4984, 0.8321, 0.5319], ["Si", 0.5021, 0.3337, 0.5322], ["Si", 0.6657, 0.6672, 0.5316], ["Si", 0.8321, 0.9986, 0.5315], ["Si", 0.6672, 0.1664, 0.5318], ["Si", 0.8322, 0.5002, 0.5309], ["Si", 0.0002, 0.8337, 0.5315], ["Si", 0.0002, 0.3344, 0.5316], ["C", 0.1667, 0.5, 0.5181], ["C", 0.3333, 0.8333, 0.5181], ["C", 0.1667, 1.0, 0.5181], ["C", 0.3333, 0.3333, 0.5181], ["C", 0.5, 0.6667, 0.5181], ["C", 0.5, 0.1667, 0.5181], ["C", 0.6667, 0.5, 0.5181], ["C", 0.8333, 0.8333, 0.5181], ["C", 0.6667, 1.0, 0.5181], ["C", 0.8333, 0.3333, 0.5181], ["C", 0.0, 0.6667, 0.5181], ["C", 0.0, 0.1667, 0.5181], ["Si", 0.1667, 0.5, 0.4777], ["Si", 0.3333, 0.8333, 0.4777], ["Si", 0.1667, 1.0, 0.4777], ["Si", 0.3333, 0.3333, 0.4777], ["Si", 0.5, 0.6667, 0.4777], ["Si", 0.5, 0.1667, 0.4777], ["Si", 0.6667, 0.5, 0.4777], ["Si", 0.8333, 0.8333, 0.4777], ["Si", 0.6667, 1.0, 0.4777], ["Si", 0.8333, 0.3333, 0.4777], ["Si", 0.0, 0.6667, 0.4777], ["Si", 0.0, 0.1667, 0.4777], ["C", 0.1667, 0.6667, 0.4642], ["C", 0.3333, 0.0, 0.4642], ["C", 0.1667, 0.1667, 0.4642], ["C", 0.3333, 0.5, 0.4642], ["C", 0.5, 0.8333, 0.4642], ["C", 0.5, 0.3333, 0.4642], ["C", 0.6667, 0.6667, 0.4642], ["C", 0.8333, 0.0, 0.4642], ["C", 0.6667, 0.1667, 0.4642], ["C", 0.8333, 0.5, 0.4642], ["C", 0.0, 0.8333, 0.4642], ["C", 0.0, 0.3333, 0.4642], ["Si", 0.1667, 0.6667, 0.4239], ["Si", 0.3333, 0.0, 0.4239], ["Si", 0.1667, 0.1667, 0.4239], ["Si", 0.3333, 0.5, 0.4239], ["Si", 0.5, 0.8333, 0.4239], ["Si", 0.5, 0.3333, 0.4239], ["Si", 0.6667, 0.6667, 0.4239], ["Si", 0.8333, 0.0, 0.4239], ["Si", 0.6667, 0.1667, 0.4239], ["Si", 0.8333, 0.5, 0.4239], ["Si", 0.0, 0.8333, 0.4239], ["Si", 0.0, 0.3333, 0.4239], ["C", 1.0, 0.5, 0.4106], ["C", 0.1667, 0.8333, 0.4106], ["C", 0.0, 0.0, 0.4106], ["C", 0.1667, 0.3333, 0.4106], ["C", 0.3333, 0.6667, 0.4106], ["C", 0.3333, 0.1667, 0.4106], ["C", 0.5, 0.5, 0.4106], ["C", 0.6667, 0.8333, 0.4106], ["C", 0.5, 1.0, 0.4106], ["C", 0.6667, 0.3333, 0.4106], ["C", 0.8333, 0.6667, 0.4106], ["C", 0.8333, 0.1667, 0.4106], ["Si", 1.0, 0.5, 0.3701], ["Si", 0.1667, 0.8333, 0.3701], ["Si", 0.0, 0.0, 0.3701], ["Si", 0.1667, 0.3333, 0.3701], ["Si", 0.3333, 0.6667, 0.3701], ["Si", 0.3333, 0.1667, 0.3701], ["Si", 0.5, 0.5, 0.3701], ["Si", 0.6667, 0.8333, 0.3701], ["Si", 0.5, 1.0, 0.3701], ["Si", 0.6667, 0.3333, 0.3701], ["Si", 0.8333, 0.6667, 0.3701], ["Si", 0.8333, 0.1667, 0.3701], ["C", 0.1667, 0.6667, 0.3567], ["C", 0.3333, 0.0, 0.3567], ["C", 0.1667, 0.1667, 0.3567], ["C", 0.3333, 0.5, 0.3567], ["C", 0.5, 0.8333, 0.3567], ["C", 0.5, 0.3333, 0.3567], ["C", 0.6667, 0.6667, 0.3567], ["C", 0.8333, 0.0, 0.3567], ["C", 0.6667, 0.1667, 0.3567], ["C", 0.8333, 0.5, 0.3567], ["C", 0.0, 0.8333, 0.3567], ["C", 0.0, 0.3333, 0.3567], ["H", 0.1667, 0.6667, 0.3338], ["H", 0.3333, 0.0, 0.3338], ["H", 0.1667, 0.1667, 0.3338], ["H", 0.3333, 0.5, 0.3338], ["H", 0.5, 0.8333, 0.3338], ["H", 0.5, 0.3333, 0.3338], ["H", 0.6667, 0.6667, 0.3338], ["H", 0.8333, 0.0, 0.3338], ["H", 0.6667, 0.1667, 0.3338], ["H", 0.8333, 0.5, 0.3338], ["H", 0.0, 0.8333, 0.3338], ["H", 0.0, 0.3333, 0.3338], ["Si", 0.9996, 0.5018, 0.0028], ["Si", 0.1654, 0.834, 0.0001], ["Si", 0.9928, 0.0005, 0.9983], ["Si", 0.1648, 0.3328, 0.9991], ["Si", 0.3314, 0.6679, 0.9993], ["Si", 0.3316, 0.1673, 0.9998], ["Si", 0.4994, 0.4995, 0.9996], ["Si", 0.6694, 0.838, 0.9988], ["Si", 0.4975, 0.0007, 0.9995], ["Si", 0.6654, 0.335, 0.0026], ["Si", 0.8328, 0.6621, 0.0002], ["Si", 0.8311, 0.1732, 0.9988], ["C", 0.166, 0.6679, 0.0141], ["C", 0.3318, 0.0007, 0.0136], ["C", 0.1617, 0.1642, 0.0127], ["C", 0.3322, 0.5008, 0.0128], ["C", 0.5011, 0.8341, 0.0125], ["C", 0.4988, 0.334, 0.0141], ["C", 0.668, 0.6686, 0.0119], ["C", 0.8315, 0.0049, 0.0128], ["C", 0.6638, 0.1669, 0.0134], ["C", 0.8326, 0.5003, 0.0156], ["C", 0.9963, 0.8338, 0.0119], ["C", 0.9997, 0.3343, 0.0133], ["Si", 0.167, 0.667, 0.054], ["Si", 0.3332, 0.0003, 0.0536], ["Si", 0.1653, 0.1658, 0.0532], ["Si", 0.333, 0.5001, 0.0532], ["Si", 0.5005, 0.8334, 0.0532], ["Si", 0.4994, 0.3333, 0.054], ["Si", 0.6669, 0.6672, 0.0532], ["Si", 0.8331, 0.0012, 0.0533], ["Si", 0.6659, 0.1661, 0.0538], ["Si", 0.8332, 0.5004, 0.0549], ["Si", 0.9993, 0.8338, 0.0532], ["Si", 0.0002, 0.3331, 0.0537], ["C", 0.1667, 0.5, 0.0671], ["C", 0.3333, 0.8333, 0.0671], ["C", 0.1667, 1.0, 0.0671], ["C", 0.3333, 0.3333, 0.0671], ["C", 0.5, 0.6667, 0.0671], ["C", 0.5, 0.1667, 0.0671], ["C", 0.6667, 0.5, 0.0671], ["C", 0.8333, 0.8333, 0.0671], ["C", 0.6667, 1.0, 0.0671], ["C", 0.8333, 0.3333, 0.0671], ["C", 0.0, 0.6667, 0.0671], ["C", 0.0, 0.1667, 0.0671], ["Si", 0.1667, 0.5, 0.1075], ["Si", 0.3333, 0.8333, 0.1075], ["Si", 0.1667, 1.0, 0.1075], ["Si", 0.3333, 0.3333, 0.1075], ["Si", 0.5, 0.6667, 0.1075], ["Si", 0.5, 0.1667, 0.1075], ["Si", 0.6667, 0.5, 0.1075], ["Si", 0.8333, 0.8333, 0.1075], ["Si", 0.6667, 1.0, 0.1075], ["Si", 0.8333, 0.3333, 0.1075], ["Si", 0.0, 0.6667, 0.1075], ["Si", 0.0, 0.1667, 0.1075], ["C", 0.1667, 0.6667, 0.121], ["C", 0.3333, 0.0, 0.121], ["C", 0.1667, 0.1667, 0.121], ["C", 0.3333, 0.5, 0.121], ["C", 0.5, 0.8333, 0.121], ["C", 0.5, 0.3333, 0.121], ["C", 0.6667, 0.6667, 0.121], ["C", 0.8333, 0.0, 0.121], ["C", 0.6667, 0.1667, 0.121], ["C", 0.8333, 0.5, 0.121], ["C", 0.0, 0.8333, 0.121], ["C", 0.0, 0.3333, 0.121], ["Si", 0.1667, 0.6667, 0.1613], ["Si", 0.3333, 0.0, 0.1613], ["Si", 0.1667, 0.1667, 0.1613], ["Si", 0.3333, 0.5, 0.1613], ["Si", 0.5, 0.8333, 0.1613], ["Si", 0.5, 0.3333, 0.1613], ["Si", 0.6667, 0.6667, 0.1613], ["Si", 0.8333, 0.0, 0.1613], ["Si", 0.6667, 0.1667, 0.1613], ["Si", 0.8333, 0.5, 0.1613], ["Si", 0.0, 0.8333, 0.1613], ["Si", 0.0, 0.3333, 0.1613], ["C", 1.0, 0.5, 0.1746], ["C", 0.1667, 0.8333, 0.1746], ["C", 0.0, 0.0, 0.1746], ["C", 0.1667, 0.3333, 0.1746], ["C", 0.3333, 0.6667, 0.1746], ["C", 0.3333, 0.1667, 0.1746], ["C", 0.5, 0.5, 0.1746], ["C", 0.6667, 0.8333, 0.1746], ["C", 0.5, 1.0, 0.1746], ["C", 0.6667, 0.3333, 0.1746], ["C", 0.8333, 0.6667, 0.1746], ["C", 0.8333, 0.1667, 0.1746], ["Si", 1.0, 0.5, 0.2151], ["Si", 0.1667, 0.8333, 0.2151], ["Si", 0.0, 0.0, 0.2151], ["Si", 0.1667, 0.3333, 0.2151], ["Si", 0.3333, 0.6667, 0.2151], ["Si", 0.3333, 0.1667, 0.2151], ["Si", 0.5, 0.5, 0.2151], ["Si", 0.6667, 0.8333, 0.2151], ["Si", 0.5, 1.0, 0.2151], ["Si", 0.6667, 0.3333, 0.2151], ["Si", 0.8333, 0.6667, 0.2151], ["Si", 0.8333, 0.1667, 0.2151], ["C", 0.1667, 0.6667, 0.2285], ["C", 0.3333, 0.0, 0.2285], ["C", 0.1667, 0.1667, 0.2285], ["C", 0.3333, 0.5, 0.2285], ["C", 0.5, 0.8333, 0.2285], ["C", 0.5, 0.3333, 0.2285], ["C", 0.6667, 0.6667, 0.2285], ["C", 0.8333, 0.0, 0.2285], ["C", 0.6667, 0.1667, 0.2285], ["C", 0.8333, 0.5, 0.2285], ["C", 0.0, 0.8333, 0.2285], ["C", 0.0, 0.3333, 0.2285], ["H", 0.1667, 0.6667, 0.2514], ["H", 0.3333, 0.0, 0.2514], ["H", 0.1667, 0.1667, 0.2514], ["H", 0.3333, 0.5, 0.2514], ["H", 0.5, 0.8333, 0.2514], ["H", 0.5, 0.3333, 0.2514], ["H", 0.6667, 0.6667, 0.2514], ["H", 0.8333, 0.0, 0.2514], ["H", 0.6667, 0.1667, 0.2514], ["H", 0.8333, 0.5, 0.2514], ["H", 0.0, 0.8333, 0.2514], ["H", 0.0, 0.3333, 0.2514], ["O", 0.4983, 0.4885, 0.9652], ["O", 0.1654, 0.6735, 0.7721], ["O", 0.4695, 0.0029, 0.6188], ["O", 0.02, 0.8746, 0.7647], ["Zr", 0.7915, 0.2048, 0.9227], ["O", 0.5196, 0.5024, 0.6209], ["O", 0.4686, 0.5782, 0.7194], ["O", 0.7621, 0.9204, 0.7301], ["P", 0.4059, 0.6401, 0.8952], ["Zr", 0.2312, 0.5725, 0.6617], ["Zr", 0.62, 0.5969, 0.8546], ["O", 0.4471, 0.5655, 0.8311], ["O", 0.0082, 0.6558, 0.7221], ["P", 0.3808, 0.0465, 0.8341], ["P", 0.4105, 0.442, 0.6997], ["O", 0.4885, 0.9944, 0.9647], ["O", 0.1717, 0.4431, 0.8242], ["O", 0.3284, 0.7173, 0.829], ["O", 0.2873, 0.5635, 0.871], ["O", 0.4863, 0.8819, 0.7223], ["O", 0.3343, 0.1401, 0.6188], ["O", 0.6907, 0.8527, 0.9634], ["O", 0.2586, 0.9527, 0.8146], ["O", 0.2167, 0.6109, 0.7078], ["P", 0.3341, 0.0041, 0.6333], ["O", 0.3911, 0.7634, 0.9074], ["O", 0.9636, 0.9916, 0.9629], ["O", 0.8269, 0.8013, 0.9237], ["O", 0.9883, 0.5527, 0.6169], ["O", 0.8258, 0.1945, 0.9646], ["O", 0.8347, 0.6268, 0.9644], ["O", 0.6753, 0.682, 0.7733], ["P", 0.8259, 0.9126, 0.9416], ["O", 0.9764, 0.4003, 0.6552], ["O", 0.6339, 0.8215, 0.6209], ["O", 0.538, 0.4557, 0.6822], ["O", 0.6641, 0.9912, 0.6627], ["O", 0.9638, 0.5188, 0.8571], ["O", 0.9755, 0.4993, 0.9673], ["P", 0.3996, 0.9565, 0.7264], ["O", 0.9433, 0.066, 0.7689], ["O", 0.505, 0.4213, 0.7655], ["P", 0.0016, 0.1566, 0.6347], ["P", 0.1424, 0.6989, 0.7033], ["O", 0.7009, 0.3296, 0.8597], ["O", 0.8172, 0.0307, 0.9233], ["O", 0.8442, 0.6765, 0.8553], ["O", 0.6857, 0.762, 0.6681], ["O", 0.4365, 0.2111, 0.8367], ["O", 0.2754, 0.6163, 0.6192], ["O", 0.4437, 0.7356, 0.6614], ["O", 0.032, 0.0502, 0.7257], ["O", 0.5561, 0.7047, 0.881], ["O", 0.3354, 0.1831, 0.9657], ["P", 0.8349, 0.4877, 0.9541], ["O", 0.361, 0.9687, 0.7581], ["O", 0.1689, 0.8289, 0.9658], ["O", 0.7756, 0.514, 0.7679], ["P", 0.8928, 0.071, 0.7346], ["O", 0.8679, 0.1587, 0.6197], ["P", 0.9699, 0.6612, 0.845], ["Zr", 0.6434, 0.2757, 0.8133], ["O", 0.8346, 0.4459, 0.9235], ["O", 0.215, 0.1335, 0.7674], ["O", 0.0022, 0.0231, 0.6192], ["O", 0.3245, 0.6826, 0.9649], ["O", 0.2454, 0.8646, 0.7122], ["O", 0.518, 0.0442, 0.8243], ["Zr", 0.3284, 0.8426, 0.9415], ["O", 0.2042, 0.8763, 0.9093], ["O", 0.1219, 0.6937, 0.6711], ["O", 0.5569, 0.4428, 0.8796], ["O", 0.6453, 0.4878, 0.8121], ["O", 0.6, 0.1545, 0.9098], ["Zr", 0.3346, 0.3434, 0.9415], ["O", 0.8928, 0.202, 0.7269], ["O", 0.6928, 0.3583, 0.9672], ["O", 0.8178, 0.5124, 0.6609], ["P", 0.8814, 0.4478, 0.6407], ["O", 0.1385, 0.2967, 0.6203], ["Zr", 0.676, 0.587, 0.6509], ["O", 0.8445, 0.2996, 0.825], ["P", 0.6065, 0.84, 0.655], ["O", 0.9831, 0.6678, 0.8131], ["O", 0.8909, 0.2802, 0.8804], ["O", 0.741, 0.3416, 0.6208], ["P", 0.0623, 0.0302, 0.7583], ["O", 0.1022, 0.9963, 0.8742], ["P", 0.1715, 0.912, 0.8805], ["Zr", 0.9877, 0.6722, 0.7655], ["O", 0.3445, 0.9994, 0.8668], ["O", 0.5743, 0.2249, 0.7758], ["P", 0.854, 0.349, 0.8563], ["O", 0.8195, 0.678, 0.6184], ["O", 0.3472, 0.2237, 0.9094], ["O", 0.3727, 0.5193, 0.9158], ["O", 0.3534, 0.3063, 0.7182], ["P", 0.6469, 0.5303, 0.7795], ["Zr", 0.4977, 0.2354, 0.8866], ["Zr", 0.4177, 0.2138, 0.7493], ["O", 0.3376, 0.0086, 0.664], ["P", 0.3016, 0.5636, 0.8367], ["O", 0.1982, 0.8684, 0.6187], ["Zr", 0.5671, 0.7588, 0.7424], ["Zr", 0.3357, 0.8178, 0.7926], ["O", 0.2954, 0.4383, 0.6795], ["O", 0.4866, 0.791, 0.7762], ["O", 0.0056, 0.1505, 0.6654], ["O", 0.113, 0.7707, 0.8606], ["O", 0.4652, 0.1132, 0.7165], ["O", 0.1678, 0.3289, 0.9644]]}, "structure_after_r2scan": {"lattice_angstrom": [[9.228, 5.328, 0.0], [-9.228, 5.328, 0.0], [0.0, 0.0, 46.83]], "sites_fractional": [["Si", 0.0007, 0.5096, 0.5833], ["Si", 0.1709, 0.838, 0.5839], ["Si", 0.0007, 0.0009, 0.5843], ["Si", 0.1656, 0.3311, 0.5853], ["Si", 0.3246, 0.6572, 0.5862], ["Si", 0.3356, 0.165, 0.5839], ["Si", 0.5048, 0.4996, 0.5865], ["Si", 0.6601, 0.8299, 0.5865], ["Si", 0.4952, 0.9986, 0.5847], ["Si", 0.6821, 0.3357, 0.5866], ["Si", 0.8324, 0.6703, 0.5844], ["Si", 0.8385, 0.1641, 0.5853], ["C", 0.1682, 0.6703, 0.571], ["C", 0.3346, 0.0015, 0.5695], ["C", 0.1686, 0.1673, 0.5714], ["C", 0.3347, 0.4959, 0.5728], ["C", 0.4944, 0.83, 0.5732], ["C", 0.5073, 0.3327, 0.5738], ["C", 0.6646, 0.668, 0.5716], ["C", 0.8307, 0.9957, 0.5719], ["C", 0.6695, 0.1638, 0.5734], ["C", 0.8329, 0.5028, 0.5705], ["C", 0.0022, 0.8354, 0.572], ["C", 0.0008, 0.3373, 0.5724], ["Si", 0.1672, 0.6676, 0.5311], ["Si", 0.3334, 1.0, 0.5305], ["Si", 0.1673, 0.1669, 0.5313], ["Si", 0.3338, 0.499, 0.532], ["Si", 0.4985, 0.8321, 0.5321], ["Si", 0.5022, 0.3335, 0.5322], ["Si", 0.6658, 0.667, 0.5316], ["Si", 0.8321, 0.9984, 0.5316], ["Si", 0.6672, 0.1661, 0.532], ["Si", 0.8323, 0.5001, 0.531], ["Si", 0.0004, 0.8338, 0.5314], ["Si", 0.0002, 0.3342, 0.5316], ["C", 0.1667, 0.5, 0.5181], ["C", 0.3333, 0.8333, 0.5181], ["C", 0.1667, 1.0, 0.5181], ["C", 0.3333, 0.3333, 0.5181], ["C", 0.5, 0.6667, 0.5181], ["C", 0.5, 0.1667, 0.5181], ["C", 0.6667, 0.5, 0.5181], ["C", 0.8333, 0.8333, 0.5181], ["C", 0.6667, 1.0, 0.5181], ["C", 0.8333, 0.3333, 0.5181], ["C", 0.0, 0.6667, 0.5181], ["C", 0.0, 0.1667, 0.5181], ["Si", 0.1667, 0.5, 0.4777], ["Si", 0.3333, 0.8333, 0.4777], ["Si", 0.1667, 1.0, 0.4777], ["Si", 0.3333, 0.3333, 0.4777], ["Si", 0.5, 0.6667, 0.4777], ["Si", 0.5, 0.1667, 0.4777], ["Si", 0.6667, 0.5, 0.4777], ["Si", 0.8333, 0.8333, 0.4777], ["Si", 0.6667, 1.0, 0.4777], ["Si", 0.8333, 0.3333, 0.4777], ["Si", 0.0, 0.6667, 0.4777], ["Si", 0.0, 0.1667, 0.4777], ["C", 0.1667, 0.6667, 0.4642], ["C", 0.3333, 0.0, 0.4642], ["C", 0.1667, 0.1667, 0.4642], ["C", 0.3333, 0.5, 0.4642], ["C", 0.5, 0.8333, 0.4642], ["C", 0.5, 0.3333, 0.4642], ["C", 0.6667, 0.6667, 0.4642], ["C", 0.8333, 0.0, 0.4642], ["C", 0.6667, 0.1667, 0.4642], ["C", 0.8333, 0.5, 0.4642], ["C", 0.0, 0.8333, 0.4642], ["C", 0.0, 0.3333, 0.4642], ["Si", 0.1667, 0.6667, 0.4239], ["Si", 0.3333, 0.0, 0.4239], ["Si", 0.1667, 0.1667, 0.4239], ["Si", 0.3333, 0.5, 0.4239], ["Si", 0.5, 0.8333, 0.4239], ["Si", 0.5, 0.3333, 0.4239], ["Si", 0.6667, 0.6667, 0.4239], ["Si", 0.8333, 0.0, 0.4239], ["Si", 0.6667, 0.1667, 0.4239], ["Si", 0.8333, 0.5, 0.4239], ["Si", 0.0, 0.8333, 0.4239], ["Si", 0.0, 0.3333, 0.4239], ["C", 1.0, 0.5, 0.4106], ["C", 0.1667, 0.8333, 0.4106], ["C", 0.0, 0.0, 0.4106], ["C", 0.1667, 0.3333, 0.4106], ["C", 0.3333, 0.6667, 0.4106], ["C", 0.3333, 0.1667, 0.4106], ["C", 0.5, 0.5, 0.4106], ["C", 0.6667, 0.8333, 0.4106], ["C", 0.5, 1.0, 0.4106], ["C", 0.6667, 0.3333, 0.4106], ["C", 0.8333, 0.6667, 0.4106], ["C", 0.8333, 0.1667, 0.4106], ["Si", 1.0, 0.5, 0.3701], ["Si", 0.1667, 0.8333, 0.3701], ["Si", 0.0, 0.0, 0.3701], ["Si", 0.1667, 0.3333, 0.3701], ["Si", 0.3333, 0.6667, 0.3701], ["Si", 0.3333, 0.1667, 0.3701], ["Si", 0.5, 0.5, 0.3701], ["Si", 0.6667, 0.8333, 0.3701], ["Si", 0.5, 1.0, 0.3701], ["Si", 0.6667, 0.3333, 0.3701], ["Si", 0.8333, 0.6667, 0.3701], ["Si", 0.8333, 0.1667, 0.3701], ["C", 0.1667, 0.6667, 0.3567], ["C", 0.3333, 0.0, 0.3567], ["C", 0.1667, 0.1667, 0.3567], ["C", 0.3333, 0.5, 0.3567], ["C", 0.5, 0.8333, 0.3567], ["C", 0.5, 0.3333, 0.3567], ["C", 0.6667, 0.6667, 0.3567], ["C", 0.8333, 0.0, 0.3567], ["C", 0.6667, 0.1667, 0.3567], ["C", 0.8333, 0.5, 0.3567], ["C", 0.0, 0.8333, 0.3567], ["C", 0.0, 0.3333, 0.3567], ["H", 0.1667, 0.6667, 0.3338], ["H", 0.3333, 0.0, 0.3338], ["H", 0.1667, 0.1667, 0.3338], ["H", 0.3333, 0.5, 0.3338], ["H", 0.5, 0.8333, 0.3338], ["H", 0.5, 0.3333, 0.3338], ["H", 0.6667, 0.6667, 0.3338], ["H", 0.8333, 0.0, 0.3338], ["H", 0.6667, 0.1667, 0.3338], ["H", 0.8333, 0.5, 0.3338], ["H", 0.0, 0.8333, 0.3338], ["H", 0.0, 0.3333, 0.3338], ["Si", 0.9996, 0.5004, 0.0027], ["Si", 0.1671, 0.8333, 0.9998], ["Si", 0.9934, 0.9992, 0.9986], ["Si", 0.1659, 0.3322, 0.9991], ["Si", 0.3321, 0.6663, 0.9996], ["Si", 0.332, 0.1663, 0.0001], ["Si", 0.4995, 0.4983, 0.0], ["Si", 0.6697, 0.8362, 0.9993], ["Si", 0.4983, 0.9993, 0.9998], ["Si", 0.6654, 0.3334, 0.0029], ["Si", 0.8328, 0.6605, 0.0004], ["Si", 0.8314, 0.1714, 0.9993], ["C", 0.1662, 0.6667, 0.0139], ["C", 0.3325, 1.0, 0.0135], ["C", 0.1622, 0.1633, 0.0126], ["C", 0.3327, 0.4998, 0.0129], ["C", 0.5015, 0.8328, 0.0127], ["C", 0.4992, 0.3329, 0.0142], ["C", 0.6682, 0.6673, 0.0121], ["C", 0.8319, 0.0034, 0.013], ["C", 0.664, 0.1657, 0.0136], ["C", 0.8328, 0.4991, 0.0157], ["C", 0.9975, 0.8326, 0.0117], ["C", 0.0006, 0.3336, 0.0132], ["Si", 0.1669, 0.6667, 0.0539], ["Si", 0.3332, 0.0001, 0.0536], ["Si", 0.1652, 0.1656, 0.0532], ["Si", 0.333, 0.4999, 0.0533], ["Si", 0.5005, 0.8331, 0.0533], ["Si", 0.4995, 0.3329, 0.0541], ["Si", 0.6669, 0.6668, 0.0533], ["Si", 0.8332, 0.001, 0.0534], ["Si", 0.6658, 0.1658, 0.0539], ["Si", 0.8332, 0.5001, 0.0549], ["Si", 0.9995, 0.8334, 0.0531], ["Si", 0.0004, 0.333, 0.0537], ["C", 0.1667, 0.5, 0.0671], ["C", 0.3333, 0.8333, 0.0671], ["C", 0.1667, 1.0, 0.0671], ["C", 0.3333, 0.3333, 0.0671], ["C", 0.5, 0.6667, 0.0671], ["C", 0.5, 0.1667, 0.0671], ["C", 0.6667, 0.5, 0.0671], ["C", 0.8333, 0.8333, 0.0671], ["C", 0.6667, 1.0, 0.0671], ["C", 0.8333, 0.3333, 0.0671], ["C", 0.0, 0.6667, 0.0671], ["C", 0.0, 0.1667, 0.0671], ["Si", 0.1667, 0.5, 0.1075], ["Si", 0.3333, 0.8333, 0.1075], ["Si", 0.1667, 1.0, 0.1075], ["Si", 0.3333, 0.3333, 0.1075], ["Si", 0.5, 0.6667, 0.1075], ["Si", 0.5, 0.1667, 0.1075], ["Si", 0.6667, 0.5, 0.1075], ["Si", 0.8333, 0.8333, 0.1075], ["Si", 0.6667, 1.0, 0.1075], ["Si", 0.8333, 0.3333, 0.1075], ["Si", 0.0, 0.6667, 0.1075], ["Si", 0.0, 0.1667, 0.1075], ["C", 0.1667, 0.6667, 0.121], ["C", 0.3333, 0.0, 0.121], ["C", 0.1667, 0.1667, 0.121], ["C", 0.3333, 0.5, 0.121], ["C", 0.5, 0.8333, 0.121], ["C", 0.5, 0.3333, 0.121], ["C", 0.6667, 0.6667, 0.121], ["C", 0.8333, 0.0, 0.121], ["C", 0.6667, 0.1667, 0.121], ["C", 0.8333, 0.5, 0.121], ["C", 0.0, 0.8333, 0.121], ["C", 0.0, 0.3333, 0.121], ["Si", 0.1667, 0.6667, 0.1613], ["Si", 0.3333, 0.0, 0.1613], ["Si", 0.1667, 0.1667, 0.1613], ["Si", 0.3333, 0.5, 0.1613], ["Si", 0.5, 0.8333, 0.1613], ["Si", 0.5, 0.3333, 0.1613], ["Si", 0.6667, 0.6667, 0.1613], ["Si", 0.8333, 0.0, 0.1613], ["Si", 0.6667, 0.1667, 0.1613], ["Si", 0.8333, 0.5, 0.1613], ["Si", 0.0, 0.8333, 0.1613], ["Si", 0.0, 0.3333, 0.1613], ["C", 1.0, 0.5, 0.1746], ["C", 0.1667, 0.8333, 0.1746], ["C", 0.0, 0.0, 0.1746], ["C", 0.1667, 0.3333, 0.1746], ["C", 0.3333, 0.6667, 0.1746], ["C", 0.3333, 0.1667, 0.1746], ["C", 0.5, 0.5, 0.1746], ["C", 0.6667, 0.8333, 0.1746], ["C", 0.5, 1.0, 0.1746], ["C", 0.6667, 0.3333, 0.1746], ["C", 0.8333, 0.6667, 0.1746], ["C", 0.8333, 0.1667, 0.1746], ["Si", 1.0, 0.5, 0.2151], ["Si", 0.1667, 0.8333, 0.2151], ["Si", 0.0, 0.0, 0.2151], ["Si", 0.1667, 0.3333, 0.2151], ["Si", 0.3333, 0.6667, 0.2151], ["Si", 0.3333, 0.1667, 0.2151], ["Si", 0.5, 0.5, 0.2151], ["Si", 0.6667, 0.8333, 0.2151], ["Si", 0.5, 1.0, 0.2151], ["Si", 0.6667, 0.3333, 0.2151], ["Si", 0.8333, 0.6667, 0.2151], ["Si", 0.8333, 0.1667, 0.2151], ["C", 0.1667, 0.6667, 0.2285], ["C", 0.3333, 0.0, 0.2285], ["C", 0.1667, 0.1667, 0.2285], ["C", 0.3333, 0.5, 0.2285], ["C", 0.5, 0.8333, 0.2285], ["C", 0.5, 0.3333, 0.2285], ["C", 0.6667, 0.6667, 0.2285], ["C", 0.8333, 0.0, 0.2285], ["C", 0.6667, 0.1667, 0.2285], ["C", 0.8333, 0.5, 0.2285], ["C", 0.0, 0.8333, 0.2285], ["C", 0.0, 0.3333, 0.2285], ["H", 0.1667, 0.6667, 0.2514], ["H", 0.3333, 0.0, 0.2514], ["H", 0.1667, 0.1667, 0.2514], ["H", 0.3333, 0.5, 0.2514], ["H", 0.5, 0.8333, 0.2514], ["H", 0.5, 0.3333, 0.2514], ["H", 0.6667, 0.6667, 0.2514], ["H", 0.8333, 0.0, 0.2514], ["H", 0.6667, 0.1667, 0.2514], ["H", 0.8333, 0.5, 0.2514], ["H", 0.0, 0.8333, 0.2514], ["H", 0.0, 0.3333, 0.2514], ["O", 0.4977, 0.4864, 0.9656], ["O", 0.1957, 0.6717, 0.7715], ["O", 0.4668, 0.0017, 0.6195], ["O", 0.0512, 0.8684, 0.7652], ["Zr", 0.7914, 0.1998, 0.9235], ["O", 0.5202, 0.501, 0.6211], ["O", 0.4791, 0.5646, 0.7203], ["O", 0.7916, 0.9222, 0.7342], ["P", 0.4217, 0.6401, 0.8945], ["Zr", 0.2363, 0.5541, 0.6603], ["Zr", 0.6297, 0.5913, 0.8523], ["O", 0.4476, 0.547, 0.8305], ["O", 0.0331, 0.6567, 0.7218], ["P", 0.3888, 0.0362, 0.8323], ["P", 0.4251, 0.4329, 0.6994], ["O", 0.4919, 0.9916, 0.9648], ["O", 0.1709, 0.4271, 0.8267], ["O", 0.3361, 0.7025, 0.8267], ["O", 0.2991, 0.5674, 0.8708], ["O", 0.5119, 0.8684, 0.7212], ["O", 0.333, 0.1401, 0.619], ["O", 0.6916, 0.849, 0.9638], ["O", 0.268, 0.9402, 0.8128], ["O", 0.228, 0.5943, 0.7072], ["P", 0.3307, 0.0034, 0.6333], ["O", 0.4112, 0.7642, 0.9076], ["O", 0.9639, 0.9902, 0.9631], ["O", 0.8287, 0.7981, 0.9243], ["O", 0.9923, 0.5472, 0.6173], ["O", 0.8262, 0.1925, 0.965], ["O", 0.8333, 0.6234, 0.9645], ["O", 0.7002, 0.6704, 0.7722], ["P", 0.8264, 0.9089, 0.9421], ["O", 0.9715, 0.3915, 0.6559], ["O", 0.6382, 0.8181, 0.6215], ["O", 0.5564, 0.4527, 0.6827], ["O", 0.6593, 0.9815, 0.6638], ["O", 0.967, 0.5083, 0.8584], ["O", 0.9747, 0.4972, 0.9672], ["P", 0.4278, 0.946, 0.7243], ["O", 0.9817, 0.0626, 0.7721], ["O", 0.5362, 0.4121, 0.7616], ["P", 0.0031, 0.1575, 0.6347], ["P", 0.1628, 0.6898, 0.7024], ["O", 0.7065, 0.3125, 0.8597], ["O", 0.8159, 0.0258, 0.9238], ["O", 0.8552, 0.6697, 0.8529], ["O", 0.6912, 0.7589, 0.669], ["O", 0.448, 0.201, 0.8342], ["O", 0.2796, 0.6134, 0.6192], ["O", 0.4468, 0.7215, 0.6617], ["O", 0.0596, 0.0492, 0.7277], ["O", 0.5686, 0.6998, 0.8791], ["O", 0.3357, 0.1817, 0.9659], ["P", 0.8337, 0.4848, 0.9541], ["O", 0.3907, 0.9615, 0.7559], ["O", 0.177, 0.8297, 0.9654], ["O", 0.8034, 0.5033, 0.7674], ["P", 0.9238, 0.0709, 0.7387], ["O", 0.8687, 0.1583, 0.62], ["P", 0.9795, 0.649, 0.844], ["Zr", 0.6587, 0.2644, 0.8125], ["O", 0.8318, 0.4426, 0.9236], ["O", 0.2511, 0.1257, 0.7674], ["O", 0.0049, 0.025, 0.6194], ["O", 0.3275, 0.6786, 0.965], ["O", 0.2745, 0.8549, 0.7104], ["O", 0.5248, 0.0285, 0.8232], ["Zr", 0.3355, 0.8382, 0.9417], ["O", 0.2127, 0.8669, 0.9079], ["O", 0.1391, 0.6845, 0.6703], ["O", 0.5665, 0.4349, 0.8763], ["O", 0.6583, 0.4729, 0.8101], ["O", 0.5995, 0.147, 0.91], ["Zr", 0.3381, 0.3412, 0.9419], ["O", 0.9232, 0.2036, 0.7329], ["O", 0.6922, 0.3555, 0.9673], ["O", 0.826, 0.5166, 0.6611], ["P", 0.8832, 0.4456, 0.641], ["O", 0.14, 0.3003, 0.6208], ["Zr", 0.6816, 0.5862, 0.6498], ["O", 0.8574, 0.289, 0.826], ["P", 0.6081, 0.8325, 0.6553], ["O", 0.9981, 0.6487, 0.8124], ["O", 0.8996, 0.273, 0.8818], ["O", 0.7404, 0.3436, 0.6213], ["P", 0.096, 0.0249, 0.7595], ["O", 0.1069, 0.9836, 0.8731], ["P", 0.1783, 0.9014, 0.8793], ["Zr", 0.0156, 0.664, 0.7652], ["O", 0.3513, 0.9931, 0.8652], ["O", 0.5966, 0.2143, 0.7749], ["P", 0.8619, 0.3378, 0.8571], ["O", 0.8257, 0.6785, 0.6184], ["O", 0.3593, 0.2248, 0.9092], ["O", 0.3885, 0.5176, 0.9146], ["O", 0.3695, 0.2933, 0.717], ["P", 0.6727, 0.5182, 0.7774], ["Zr", 0.5004, 0.2266, 0.8855], ["Zr", 0.4464, 0.2046, 0.746], ["O", 0.3293, 0.0082, 0.6641], ["P", 0.3058, 0.5505, 0.8367], ["O", 0.1962, 0.8673, 0.6189], ["Zr", 0.5934, 0.7499, 0.7417], ["Zr", 0.3677, 0.8178, 0.7915], ["O", 0.3091, 0.4272, 0.6794], ["O", 0.5181, 0.7861, 0.776], ["O", 0.0096, 0.1525, 0.6654], ["O", 0.1229, 0.7602, 0.8595], ["O", 0.4968, 0.1023, 0.7141], ["O", 0.172, 0.3298, 0.9642]]}, "definitions": "The barrier for holes is the channel's valence edge less the insulator's, and that for electrons is the insulator's conduction edge less the channel's. By our own rule, the glass's valence edge passes over one filled level for every 20 anions, which in oxides usually puts it 0.2 to 0.7 eV under the highest, and with nitrogen can put it further. Its conduction edge passes over up to as many empty levels that are spread over fewer than ten atoms.", "run_times": ["r²SCAN and HSE06 on the channel's crystal (8 atoms): 8 s on 16 vCPUs (Intel Xeon).", "melt, quench and vibrations of the glass with PET-MAD, 6 runs (99 atoms): 1,820 to 2,513 s each on 4 vCPUs (AMD EPYC).", "r²SCAN relaxation of the glass in the DFT code, 6 runs (99 atoms): 142 to 941 s each on 16 vCPUs (AMD EPYC, Intel Xeon).", "levels of the glass in the DFT code, once with HSE06 and twice with dielectric-dependent PBE0, 6 runs (99 atoms): 174 to 318 s each on 16 vCPUs (AMD EPYC).", "melt and quench of the insulator on the channel with PET-MAD, 10 runs (279 atoms): 937 to 1,573 s each on 16 vCPUs (AMD EPYC, Intel Xeon).", "r²SCAN relaxation of the stack in the DFT code, 10 runs (375 atoms): 216 to 715 s each on 16 vCPUs (Intel Xeon)."]}